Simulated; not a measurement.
{"material": "amorphous As₂₉Se₃₈Te₃₃", "family": "selector and phase-change alloys", "design": {"base": "As", "second": "Se", "second_percent": 38, "third": "Te", "third_percent": 33, "fourth": null, "fourth_percent": 0}, "nominal_atomic_percent": {"As": 29.0, "Se": 38.0, "Te": 33.0}, "method": "One cell of this glass, which learned potentials quenched from the melt and DFT then relaxed. One cell's values scatter about the glass's. The melts were cooled under a load, which was chosen to bring six trial glasses near their measured densities. So fast a quench leaves more disorder than a real glass has, and the composition may really crystallise or unmix. VASP then calculated the cells in r²SCAN+rVV10 at one k-point, without spin. A cell counts as relaxed if no force is over 0.15 eV/Å. A learned potential proposes how the ions follow a strain or a field, and directions in which it slides are pinned. That can leave one cell's modulus a fifth too high. The moduli are Voigt's averages, an upper bound. Neighbours are counted within 0.4 Å of the sum of their covalent radii but not across four-membered rings, and their means are over the atoms. The mean bond length averages each kind of bond's median. The formation energy is from the elements' crystals and molecules, whose runs had their own cutoff and k-meshes, with no correction. The electrons' responses are plain r²SCAN's. The spectrum is of independent electrons on a finer mesh, with the empty bands raised by HSE06's shift. Tauc's line is fitted where α is 100,000 to 400,000 per cm. The index is at 1550 nm, from that spectrum alone. The index leaves out the defects' absorption, below the Tauc gap or under 0.25 eV in r²SCAN. A nearly gapless cell's index can be a fifth from the others'.", "check_against_measurements": {"summary": "Against measurements on chalcogenide films and glasses, this method's mean error, and its root-mean-square error in a change, were: density 3% low and 4% (32 cases, and 1 with no value); Young's modulus 14% low and 20% (32 cases); index 7% high and 11% (18 cases); dielectric constant κ 4% high and 24% (8 cases, and 2 with no value); Tauc gap 22% low and 29% (27 cases). Over amorphous materials of all sorts, they were 1% high and 2% for 50 bond lengths, and 1% high and 13% for 53 coordination numbers. Between like materials the Tauc gap did no better than predicting no change. There were too few cases to judge dielectric constant κ. No formation energy or thermal conductivity was compared.", "properties": {"density": {"bar": "met", "least_change_taken_as_resolved": "10%"}, "Young's modulus": {"bar": "missed, with an error in a change of 20%, against a bar of 13% and 44% for predicting no change", "least_change_taken_as_resolved": "22%"}, "refractive index": {"bar": "missed, with an error in a change of 11%, against a bar of 3.5% and 22% for predicting no change", "least_change_taken_as_resolved": "13%"}, "mean bond length": {"bar": "missed, with an error in a change of 2.7% among films, against a bar of 2% and 22% for predicting no change", "least_change_taken_as_resolved": "4%"}, "mean coordination number": {"bar": "missed, with an error in a change of 13% (15% among films), against a bar of 10% and 69% for predicting no change", "least_change_taken_as_resolved": "17%"}}, "failed": {"Tauc gap, between like materials": "an error in a change of 29%, against a bar of 9% and 24% for predicting no change"}}, "atoms_in_the_cell": {"As": 30, "Se": 39, "Te": 34}, "density_g_per_cm3": 4.813, "youngs_modulus_gpa": 13.221, "mean_coordination": 2.369, "mean_bond_length_angstrom": 2.55, "formation_energy_ev_per_atom": 0.043, "refractive_index": 3.493, "tauc_gap_ev": 1.028, "bulk_modulus_gpa": 12.408, "shear_modulus_gpa": 4.999, "hse06_gap_between_levels_at_gamma_ev": 0.899, "failures": ["It gave no response to a field. Its Born charges missed their sum rule by over 0.1 e an atom, as a stalled run's can, and it is left out."], "structure_from_the_learned_potential": {"cubic_cell_side_angstrom": 14.833, "positions_angstrom": {"As": [[10.247, 2.949, 7.123], [1.03, 13.065, 8.876], [14.122, 3.481, 8.601], [11.307, 3.567, 11.351], [2.923, 12.541, 1.292], [0.057, 7.784, 6.993], [3.425, 5.786, 11.917], [1.25, 4.619, 3.367], [11.76, 0.944, 1.305], [7.318, 4.182, 6.885], [8.213, 13.729, 5.704], [4.407, 5.802, 8.161], [10.631, 12.626, 2.955], [10.138, 1.893, 12.766], [13.981, 11.776, 7.926], [13.052, 8.735, 9.542], [4.986, 12.058, 7.989], [12.883, 3.124, 3.915], [3.658, 0.108, 7.017], [8.468, 0.906, 1.015], [2.848, 2.49, 11.904], [6.261, 9.551, 12.521], [5.078, 9.869, 1.588], [0.872, 8.816, 1.649], [13.441, 12.471, 14.582], [12.031, 6.376, 3.098], [7.657, 7.968, 6.847], [10.35, 12.319, 8.725], [14.008, 9.195, 13.238], [9.274, 4.323, 10.239]], "Se": [[14.224, 13.969, 12.805], [2.861, 3.132, 2.315], [11.35, 13.972, 14.637], [11.997, 5.071, 5.126], [0.256, 3.012, 4.896], [10.713, 13.672, 10.668], [6.579, 6.144, 5.722], [1.378, 1.468, 10.28], [6.302, 10.865, 10.488], [9.705, 11.925, 5.115], [2.473, 1.193, 13.924], [12.597, 2.31, 7.15], [2.663, 5.18, 9.692], [0.74, 10.781, 14.04], [13.035, 5.554, 9.175], [14.147, 1.402, 1.183], [4.375, 14.122, 9.167], [7.556, 13.995, 2.39], [9.206, 2.132, 9.151], [3.23, 10.584, 2.881], [9.881, 5.753, 2.108], [1.659, 4.354, 12.827], [2.324, 7.913, 12.025], [12.103, 10.733, 13.4], [0.532, 8.078, 9.348], [8.265, 13.446, 8.076], [0.071, 8.245, 3.89], [7.435, 2.706, 2.193], [13.19, 4.571, 1.972], [1.305, 14.303, 6.865], [13.895, 7.729, 0.408], [4.613, 13.056, 5.825], [6.142, 4.356, 8.988], [4.167, 14.372, 2.322], [13.998, 2.266, 10.673], [13.265, 11.078, 10.108], [4.95, 12.142, 0.103], [12.679, 8.83, 7.137], [11.123, 2.867, 14.74]], "Te": [[13.194, 13.83, 4.535], [11.808, 5.474, 13.109], [6.529, 0.806, 14.064], [6.822, 13.063, 11.774], [9.691, 8.524, 14.382], [5.127, 8.241, 9.024], [10.59, 5.831, 8.497], [2.565, 10.841, 8.615], [2.565, 0.957, 3.695], [14.049, 10.977, 4.206], [3.698, 9.773, 13.284], [9.388, 3.57, 3.637], [5.696, 9.493, 5.895], [8.182, 6.124, 14.059], [9.942, 0.933, 5.311], [12.267, 13.792, 7.629], [6.546, 7.27, 11.233], [5.738, 2.709, 5.347], [4.832, 6.971, 2.437], [14.733, 13.965, 2.177], [9.38, 12.25, 12.299], [5.543, 6.637, 14.505], [3.322, 3.372, 6.437], [8.41, 8.014, 2.804], [11.985, 10.484, 2.338], [6.905, 10.572, 3.495], [7.654, 2.934, 12.736], [9.787, 8.279, 5.161], [2.695, 5.803, 5.255], [1.904, 13.683, 13.116], [1.734, 9.706, 6.116], [2.371, 6.644, 1.114], [10.808, 7.801, 11.936], [8.563, 11.929, 1.222]]}}, "structure_relaxed_by_dft": {"cubic_cell_side_angstrom": 14.94, "positions_angstrom": {"As": [[10.292, 2.917, 7.193], [1.14, 13.11, 8.783], [14.309, 3.416, 8.517], [11.502, 3.508, 11.458], [2.913, 12.841, 1.318], [0.039, 7.733, 6.8], [3.273, 5.903, 12.123], [1.258, 4.751, 3.501], [11.756, 0.973, 1.325], [7.445, 4.306, 7.078], [8.258, 13.821, 5.834], [4.452, 5.925, 8.31], [10.618, 12.744, 3.099], [10.228, 1.89, 12.901], [14.132, 11.802, 7.925], [13.29, 8.713, 9.506], [4.937, 12.081, 7.924], [13.039, 3.143, 3.972], [3.676, 14.934, 6.705], [8.481, 0.987, 1.172], [2.841, 2.562, 12.039], [6.118, 9.776, 12.671], [4.969, 10.024, 1.557], [1.13, 8.693, 1.463], [13.367, 12.662, 14.816], [12.099, 6.36, 3.098], [7.738, 8.062, 6.858], [10.444, 12.358, 8.832], [14.201, 9.466, 13.515], [9.473, 4.311, 10.344]], "Se": [[14.297, 13.994, 12.932], [2.745, 3.332, 2.256], [11.307, 14.138, 14.7], [12.156, 5.119, 5.166], [0.296, 3.058, 5.003], [10.805, 13.68, 10.796], [6.656, 6.187, 5.807], [1.561, 1.419, 10.298], [6.153, 11.115, 10.653], [9.661, 11.953, 5.215], [2.466, 1.137, 14.01], [12.69, 2.284, 7.14], [2.784, 5.159, 9.871], [0.64, 10.92, 14.864], [13.172, 5.435, 9.275], [14.135, 1.44, 1.256], [4.437, 14.268, 8.918], [7.471, 14.122, 2.451], [9.274, 2.12, 9.244], [3.096, 10.795, 2.825], [9.889, 5.735, 2.166], [1.455, 4.37, 12.777], [2.185, 8.058, 12.02], [12.175, 10.804, 13.519], [0.651, 8.026, 9.124], [8.427, 13.584, 8.211], [0.121, 8.424, 3.71], [7.455, 2.798, 2.347], [13.344, 4.573, 2.006], [1.291, 14.347, 6.739], [14.113, 7.736, 0.346], [4.594, 12.911, 5.69], [6.248, 4.548, 9.158], [4.146, 14.608, 2.464], [14.252, 2.063, 10.53], [13.488, 11.048, 10.117], [4.932, 12.172, 0.162], [12.809, 8.868, 7.14], [11.207, 2.919, 14.854]], "Te": [[13.201, 13.928, 4.583], [12.246, 5.462, 13.092], [6.616, 0.935, 14.268], [6.843, 13.228, 11.982], [9.942, 8.575, 14.447], [5.148, 8.352, 9.142], [10.78, 5.678, 8.478], [2.565, 10.855, 8.49], [2.383, 1.083, 3.671], [14.127, 11.244, 4.208], [3.51, 9.821, 13.393], [9.418, 3.662, 3.762], [5.767, 9.543, 5.894], [8.33, 6.256, 14.177], [9.931, 0.935, 5.349], [12.371, 13.794, 7.685], [6.553, 7.508, 11.429], [5.863, 2.73, 5.635], [4.873, 6.902, 2.469], [14.74, 14.057, 2.189], [9.392, 12.317, 12.393], [5.721, 6.855, 14.651], [3.442, 3.399, 6.695], [8.393, 8.108, 2.793], [11.995, 10.651, 2.42], [6.914, 10.657, 3.465], [7.792, 2.963, 12.804], [9.786, 8.361, 5.134], [2.795, 5.786, 5.431], [1.886, 13.793, 13.124], [1.668, 9.593, 5.78], [2.554, 6.247, 1.123], [11.117, 7.757, 12.055], [8.597, 12.137, 1.3]]}}, "run_times": ["melt and quench on a learned NEP in LAMMPS, and an anneal on PET-MAD-S 1.6, 6 runs (97 to 103 atoms): 1,449 to 1,577 s each on 4 vCPUs (AMD EPYC).", "r²SCAN+rVV10 relaxation in VASP, 6 runs (97 to 103 atoms): 755 to 2,921 s each on 16 vCPUs (AMD EPYC, Intel Xeon).", "r²SCAN response to a field in VASP, with no result, 2 runs: 61 to 77 s each on 16 vCPUs (AMD EPYC, Intel Xeon).", "r²SCAN+rVV10 elastic constants in VASP, 6 runs (97 to 103 atoms): 700 to 1,772 s each on 16 vCPUs (AMD EPYC, Intel Xeon).", "HSE06 levels in VASP, 4 runs (97 to 103 atoms): 189 to 343 s each on 16 vCPUs (AMD EPYC).", "r²SCAN optical spectrum in VASP, 4 runs (97 to 103 atoms): 361 to 1,058 s each on 16 vCPUs (AMD EPYC, Intel Xeon).", "r²SCAN response to a field in VASP, 2 runs (103 atoms): 3,994 to 15,721 s each on 16 vCPUs (AMD EPYC).", "r²SCAN+rVV10 force constants in VASP (103 atoms): 855 s on 16 vCPUs (AMD EPYC)."]}